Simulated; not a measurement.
{"formula": "Sr2CaReO6", "space_group": "P2_1/c", "property": "magnetic ground state among collinear orders", "method": {"name": "r²SCAN", "program": "dft", "known_error": "On oxides and halides that come out as metals without a U in our tests, it told rightly whether a magnet has a net moment or is an antiferromagnet in 25 of 44, and gave moments to 32 of 38 that have no magnetic order. Its competing phases and elements may have used one too. Put on one zero, their energies agreed within 0.13 meV per atom in nine of ten, but about one magnetic run in fifty ended in another state."}, "notes": ["The moments are spins alone, and a site's is that within a sphere whose radius is about 0.4 of its atom's shortest bond. That holds only a third to three quarters of a 4d or 5d ion's spin.", "A label such as O1 counts that element's sites, in the structure's order.", "The values with spin–orbit coupling rest on a further run, with no atom moved and the spins started along c. All the others leave it out.", "The polarisation is averaged over about 0.1 eV.", "Without a U, r²SCAN can turn an insulating oxide or halide with moments into a metal.", "The magnetic orders were compared without spin–orbit coupling, which is strong on Re, and can change which is lowest.", "r²SCAN can give a metal moments that are too large, or that the real one lacks, and can choose the wrong order."], "caution": "Some of these results are doubtful; see the notes after them.", "values": {"magnetic_order": "ferromagnetic", "kind_of_order_is_decided_in_this_method": false, "net_moment_μB_per_formula_unit": 1.0, "magnetisation_T": 0.085, "site_moments_μB": {"Re": 0.43, "O1": 0.03, "O3": 0.03}, "spin_polarisation_at_fermi_level_percent": 100, "whole_band_gap_of_the_insulating_spin_eV": 2.8, "with_spin_orbit": {"sizes_of_spin_moments_μB": {"Re": 0.41}, "net_spin_moment_μB_per_formula_unit": 0.94}, "without_it_on_the_same_k_points": {"sizes_of_spin_moments_μB": {"Re": 0.44}, "net_spin_moment_μB_per_formula_unit": 1.0}, "list_of_orders": [{"order": "parallel spins", "energy_meV_per_magnetic_atom": 0}, {"order": "spins opposed in all of the Re–Re pairs at 5.74 Å, none at 5.78 Å and none at 5.84 Å", "energy_meV_per_magnetic_atom": 2.0}, {"order": "spins opposed in all of the Re–Re pairs at 5.74 Å, half at 5.78 Å and none at 5.84 Å", "energy_meV_per_magnetic_atom": 6.4}, {"order": "spins opposed in none of the Re–Re pairs at 5.74 Å, half at 5.78 Å and none at 5.84 Å", "energy_meV_per_magnetic_atom": 6.7}]}, "structure": {"cell": {"a": 5.739, "b": 5.842, "c": 9.964, "beta": 124.56}, "sites": [["Sr", "4e", 0.2581, 0.0428, 0.751], ["Ca", "2a", 0, 0, 0], ["Re", "2d", 0.5, 0, 0.5], ["O", "4e", 0.1949, 0.0229, 0.272], ["O", "4e", 0.267, 0.6831, 0.0347], ["O", "4e", 0.3607, 0.2283, 0.0451]], "relaxed_in": "r²SCAN", "starting_structure": "a calculated one from the Materials Project"}, "measured": ["Measurements find no magnetic order, by neutron scattering, on a polycrystal (with spins frozen as a glass; Wiebe et al., Physical Review B, 2002)."], "ground_state": {"method": "r²SCAN", "program": "dft", "energy_above_hull_meV_per_atom": 0}, "notes_on_the_results": {"notes": ["By their coarse meshes of k-points, the list's energies can be several meV off.", "The magnetic order is undecided, since the lowest states are too close to rank with confidence. One of them has opposed spins and no net moment, and the values are for another.", "This is the lowest state found from ten collinear starts. The list's distances and energies, per Re, are from rougher runs with fewer k-points, on the structure relaxed from parallel spins. With the two compared states relaxed and with the full k-points, the best other state lies 1.7 meV per Re higher. The list leaves out further states, from +7.4 up.", "It is a half-metal, with its gap in the minority spin.", "Spin–orbit coupling takes the ground state's density of states at the Fermi level from 0.12 to 0.15 per eV per atom."]}}